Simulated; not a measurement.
{"formula": "AgCu2AsS4", "space_group": "I-42m", "property": "lattice thermal conductivity", "of": {"temperature_K": 600}, "method": {"name": "the phonons' Boltzmann equation with three-phonon, four-phonon and isotope scattering, and wave-like tunnelling between branches, on forces from r²SCAN", "program": "The DFT code, phono3py 4.13 and FourPhonon 1.3, with our own scripts for the force constants", "known_error": "In our tests near 300 K, some in PBEsol, crystals that were too anharmonic for this method or had imaginary modes came out at 0.3 to 4 times the measured value."}, "notes": ["Ag and Cu are ordered here on sites with like surroundings, over which a real sample may mix them at random. The conductivity is the ordered model's. Scattering by disorder is left out, so the disordered alloy's may be several times lower, above all where it mixes unlike masses.", "Wavevectors q are in the reciprocal axes of the conventional cell.", "The remaining notes are on the crystal's structure and ground state.", "r²SCAN puts Cu's and Ag's filled d levels too high, so such a compound's gap is typically 0.6 to 1.1 eV too narrow, and can close."], "caution": "Some of these results are doubtful; see the notes after them.", "structure": {"cell": {"a": 5.53, "c": 10.172}, "sites": [["Ag", "2a", 0, 0, 0], ["Cu", "4d", 0, 0.5, 0.25], ["As", "2b", 0, 0, 0.5], ["S", "8i", 0.2265, 0.2265, 0.3661]], "relaxed_in": "r²SCAN", "starting_structure": "a calculated one from the Alexandria database"}, "values": {"conductivity_W_per_m_K": null}, "ground_state": {"method": "r²SCAN", "program": "dft", "energy_above_hull_meV_per_atom": 21, "magnetic_order": "none"}, "notes_on_the_results": {"notes": ["The conductivity isn't settled, since in displacements as large as thermal motion's at 600 K the cubic forces are 34.6% of the harmonic ones, and we trust force constants of the lattice at rest only up to 30%. The fitted force constants give no imaginary phonon.", "Its phonons' widths are on average 10.6% of their frequencies, where we trust this perturbation theory only up to 8%. Without four-phonon scattering, whose calculated rates are unsure once they are so high, the mean width would be 6.7%. The solution itself came to 0.65 W/(m K), as a mean over directions. That and the figures below may be far off, and count as no values. In our tests, crystals that were too anharmonic mostly came out at 0.4 to 0.9 times their measured conductivities, but CuI at 4 times. The force constants were fitted to the forces in 140 randomly displaced supercells, with Born charges found by perturbation theory with r²SCAN.", "By direction, the solution came to 0.70 W/(m K) in the plane of a and b, and 0.55 along c.", "The heat capacity is 2.08 MJ/(m³ K). In displacements as large as classical thermal motion's, the cubic forces are 35% of the harmonic ones. The strongest bonds set that figure, which says little of a loosely held atom. Over all the modes, most of which carry little heat, the phonons' widths are on average 10.6% of their frequencies, and would be 6.7% without four-phonon scattering. Four-phonon collisions make 40% of the scattering of those that carry the heat.", "Half of the heat is carried by phonons below 30 cm⁻¹, and nine tenths below 89, in a spectrum that reaches 367 and whose widest gap runs from 162 to 204. Half is carried by free paths of over 7.7 nm, in modes that hold 0.46% of the heat capacity. Half is carried by phonons that are faster than 1.8 km/s, and half by those that live longer than 4.4 ps. These medians follow whichever modes still carry the heat, so more scattering can raise them.", "By frequency, in steps of 20 cm⁻¹ from zero, the shares of the heat are 23, 38, 15, 10, 5, 3 and 0%, with 5% above 140. By branch, counted from the lowest at each wavevector, the first 6 carry 28, 27, 13, 8, 8 and 3%, and the other 18 together 13%.", "These are the 8 modes with the largest shares of the heat on this mesh of 1,210 wavevectors, each with its number of equivalent wavevectors, its frequency, speed and lifetime, and their joint share: branch 2 at q = (1/11, 0, 0), ×4, 16 cm⁻¹, 2.8 km/s, 38 ps, 9.8%; branch 1 at q = (1/11, 0, 1/5), ×8, 15 cm⁻¹, 1.8 km/s, 27 ps, 5.7%; branch 3 at q = (0, 0, 1/5), ×2, 28 cm⁻¹, 4.1 km/s, 14 ps, 4.9%; branch 3 at q = (1/11, 0, 0), ×4, 25 cm⁻¹, 4.4 km/s, 7.2 ps, 4.6%; branch 1 at q = (1/11, 1/11, 1/5), ×8, 21 cm⁻¹, 1.9 km/s, 14 ps, 2.8%; branch 1 at q = (1/11, 0, 0), ×4, 13 cm⁻¹, 2.3 km/s, 16 ps, 2.8%; branch 1 at q = (1/11, 1/11, 0), ×4, 14 cm⁻¹, 1.7 km/s, 30 ps, 2.7%; branch 2 at q = (1/11, 0, 1/5), ×8, 23 cm⁻¹, 2.4 km/s, 7.3 ps, 2.7%. The modes nearest Γ also stand for the longer waves that the mesh misses, so their shares, and those of the lowest frequencies, depend on the mesh. The four-phonon rates are sampled at random, so the lifetime and share of a mode that is scattered mostly that way can be far off.", "It would be 58% higher without four-phonon scattering, the same with one isotope of each element, and the same by relaxation times, which treat every collision as resisting the flow. Tunnelling between modes gives 32% of it, or 0.21 W/(m K), which is left out of the shares of the heat above. Our own correction for the longest sound waves, which phono3py's mesh samples poorly, gives 11% of the conductivity. In grains of 100 nm, whose walls scatter every phonon, it is 0.57 W/(m K), or 88% as much. Of the heat in those grains, tunnelling aside, half is carried below 36 cm⁻¹ and nine tenths below 99, and the lowest three branches carry 62%. With the bulk crystal's tunnelling, the conductivity within such a grain is 0.61 W/(m K) along a, 0.61 along b and 0.48 along c. Tunnelling isn't calculated again for the mean values without four-phonon scattering, with one isotope of each element and in grains, but is held at 0.21 W/(m K).", "By the fitted force constants, the lowest optical mode at Γ is 38 cm⁻¹, moving the atoms mostly perpendicular to c, with 50% of its kinetic energy on Ag, 34% on Cu and 17% on S; and the lowest mode of the waves that double the cell, at q = (1/2, 0, 1/2), is 43 cm⁻¹, with 42% of its kinetic energy on Ag, 31% on Cu and 19% on S. Under 40 cm⁻¹ the fit can be off by tens of cm⁻¹, and can hide a weak instability.", "At 600 K its phonons are strongly damped. Heat then also shifts their frequencies, which is left out, and can change the value by a third or more.", "A separate calculation of its harmonic spectrum, by frozen waves, found no imaginary mode at its own wavevectors."]}, "run_times": {"this_property": ["Drawing of randomly displaced supercells: 1 s on 4 vCPUs (Intel Xeon).", "r²SCAN single point, 144 runs: from 11 s (24 atoms, 32 k-points) to 49 s (40 atoms, 32 k-points) on 16 vCPUs, summing to 57 min.", "r²SCAN DFPT permittivity and Born charges with their ground state (8 atoms, 245 k-points, further k-points of its own for the field's response): 35 s on 16 vCPUs (AMD EPYC).", "phono3py and FourPhonon, phonon Boltzmann transport with three-phonon scattering and randomly sampled four-phonon processes, after a fit of force constants to given forces (8 atoms, 1,210 three-phonon q-points): 2.3 min on 16 vCPUs (Intel Xeon).", "Together these used 16 vCPU-hours."]}}